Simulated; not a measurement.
{"material": "amorphous Zr₅₆Y₃₁Ta₁₃ oxide", "family": "amorphous high-κ oxides", "design": {"base": "Zr", "second": "Y", "second_percent": 31, "third": "Ta", "third_percent": 13, "fourth": null, "fourth_percent": 0, "nitrogen": 0}, "nominal_atomic_percent": {"O": 65.64, "Ta": 4.47, "Y": 10.65, "Zr": 19.24}, "method": "One cell of this glass, which learned potentials quenched from the melt and DFT then relaxed. One cell's values scatter about the glass's. Springs kept the hot anions from pairing. So fast a quench leaves more disorder than a real glass has, and the composition may really crystallise or unmix. VASP then calculated the cells in r²SCAN+rVV10 at one k-point, without spin. A cell counts as relaxed if no force is over 0.15 eV/Å. A learned potential proposes how the ions follow a strain or a field, and directions in which it slides are pinned. That can leave one cell's modulus a fifth too high. The moduli are Voigt's averages, an upper bound. Neighbours are counted within 1.32 times the cation's usual distance to its three nearest anions, and their means are over the cations. The mean bond length averages each kind of bond's median. The formation energy is from the elements' crystals and molecules, whose runs had their own cutoff and k-meshes, with no correction. The electrons' responses are plain r²SCAN's. The spectrum is of independent electrons on a finer mesh, with the empty bands raised by HSE06's shift. Tauc's line is fitted where α is 30,000 to 200,000 per cm, and no gap is given where it ends well below the cells' lowest transitions. The index is at 633 nm, from ε∞ in a finite field, with that spectrum's dispersion.", "check_against_measurements": {"summary": "Against measurements on dense films and bulk glasses of oxides and oxynitrides, this method's mean error, and its root-mean-square error in a change, were: density 1% low and 5% (45 cases); Young's modulus 18% low and 21% (29 cases); index 1% high and 3% (34 cases); dielectric constant κ 3% low and 37% (76 cases); Tauc gap 13% low and 23% (31 cases, and 1 with no value). Over amorphous materials of all sorts, they were 1% high and 2% for 50 bond lengths, and 1% high and 13% for 53 coordination numbers. No formation energy or thermal conductivity was compared.", "properties": {"density": {"bar": "met", "least_change_taken_as_resolved": "12%"}, "Young's modulus": {"bar": "missed, with an error in a change of 21% (23% among films), against a bar of 11% and 64% for predicting no change", "least_change_taken_as_resolved": "26%"}, "refractive index": {"bar": "missed, with an error in a change of 4.1% among films, against a bar of 3.5% and 19% for predicting no change", "least_change_taken_as_resolved": "7%"}, "dielectric constant κ": {"bar": "missed, with an error in a change of 37% (45% among films), against a bar of 15% and 90% for predicting no change", "least_change_taken_as_resolved": "57%"}, "Tauc gap": {"bar": "missed, with an error in a change of 23%, against a bar of 9% and 39% for predicting no change", "least_change_taken_as_resolved": "26%"}, "mean bond length": {"bar": "missed, with an error in a change of 2.7% among films, against a bar of 2% and 22% for predicting no change", "least_change_taken_as_resolved": "4%"}, "mean coordination number": {"bar": "missed, with an error in a change of 13% (15% among films), against a bar of 10% and 69% for predicting no change", "least_change_taken_as_resolved": "17%"}}}, "known_limit": "In the comparison with measurements, five of nine films with much La or Zr had a calculated κ of 1.6 to 1.8 times the measured one, though two of LaLuO₃ had a third too little. So a rise in κ that comes from adding either may not be real.", "atoms_in_the_cell": {"O": 63, "Ta": 4, "Y": 10, "Zr": 19}, "density_g_per_cm3": 5.907, "youngs_modulus_gpa": 136.946, "mean_coordination": 6.515, "mean_bond_length_angstrom": 2.167, "formation_energy_ev_per_atom": -3.676, "static_dielectric_constant": 22.981, "refractive_index": 2.143, "tauc_gap_ev": 5.048, "bulk_modulus_gpa": 122.914, "shear_modulus_gpa": 52.098, "electronic_dielectric_constant": 4.438, "hse06_gap_between_levels_at_gamma_ev": 5.076, "failures": [], "structure_from_the_learned_potential": {"cubic_cell_side_angstrom": 10.717, "positions_angstrom": {"O": [[6.936, 3.615, 6.167], [5.421, 3.906, 8.307], [3.24, 10.134, 7.002], [8.085, 8.952, 2.963], [3.6, 8.94, 9.202], [0.091, 10.057, 3.274], [5.581, 0.352, 4.389], [6.145, 0.406, 7.021], [9.179, 9.894, 0.636], [7.787, 7.161, 0.666], [0.332, 5.051, 9.759], [8.72, 9.911, 8.525], [2.352, 6.633, 10.027], [0.28, 8.982, 6.207], [9.363, 4.042, 0.974], [7.15, 0.57, 1.89], [5.671, 8.471, 5.983], [3.96, 2.611, 1.225], [0.434, 0.18, 7.868], [6.425, 3.267, 1.209], [9.364, 3.914, 7.925], [10.679, 7.19, 0.833], [0.969, 3.335, 4.01], [3.962, 4.415, 5.766], [0.219, 1.234, 5.357], [1.72, 3.788, 7.384], [1.363, 3.612, 1.371], [8.309, 7.155, 8.17], [2.949, 0.758, 9.823], [0.282, 5.499, 2.733], [10.167, 7.39, 4.429], [8.217, 5.284, 2.78], [8.533, 1.484, 7.0], [0.57, 2.419, 9.915], [0.144, 7.492, 8.231], [5.688, 6.933, 8.096], [6.211, 9.693, 9.261], [10.123, 1.848, 2.498], [3.254, 1.997, 3.998], [5.389, 5.59, 3.649], [5.601, 8.471, 3.149], [6.35, 2.755, 3.865], [1.696, 0.807, 1.382], [5.735, 1.528, 9.565], [8.266, 8.964, 6.07], [3.145, 5.506, 1.832], [4.678, 10.633, 1.435], [0.961, 9.298, 9.944], [8.254, 0.373, 4.566], [4.652, 7.907, 0.704], [9.088, 3.632, 4.442], [3.012, 6.694, 4.348], [5.459, 5.431, 10.64], [0.151, 5.584, 6.417], [2.421, 10.326, 4.409], [7.82, 6.099, 5.74], [3.494, 5.603, 8.064], [2.459, 8.255, 2.309], [7.883, 4.543, 9.795], [8.763, 1.854, 9.821], [2.35, 7.484, 6.932], [3.205, 3.412, 9.614], [3.927, 1.828, 7.076]], "Ta": [[2.26, 2.314, 0.274], [9.694, 3.619, 9.748], [3.653, 3.677, 7.472], [10.101, 3.824, 2.833]], "Y": [[3.02, 4.279, 3.689], [2.831, 9.594, 0.624], [7.281, 5.091, 7.759], [1.42, 8.345, 4.299], [10.577, 3.342, 6.135], [9.548, 8.027, 9.942], [6.444, 9.226, 1.139], [4.226, 6.722, 6.176], [10.508, 0.382, 9.949], [9.336, 7.184, 2.5]], "Zr": [[4.394, 0.089, 8.597], [9.078, 0.048, 2.485], [4.124, 7.127, 2.633], [7.01, 1.706, 5.531], [5.169, 3.379, 10.304], [6.81, 9.347, 4.513], [1.222, 1.119, 3.55], [1.325, 5.722, 0.85], [4.308, 6.919, 9.671], [5.497, 1.571, 2.319], [9.666, 7.202, 6.334], [7.466, 0.803, 8.688], [1.406, 5.846, 8.06], [7.332, 5.142, 0.886], [9.792, 10.613, 6.357], [1.598, 9.13, 7.971], [6.927, 8.54, 7.662], [3.814, 0.561, 5.394], [7.045, 4.721, 4.405]]}}, "structure_relaxed_by_dft": {"cubic_cell_side_angstrom": 10.697, "positions_angstrom": {"O": [[6.925, 3.631, 6.201], [5.397, 3.96, 8.291], [3.21, 10.151, 6.958], [8.054, 8.929, 2.986], [3.576, 8.909, 9.129], [0.077, 10.0, 3.244], [5.551, 0.4, 4.401], [6.215, 0.354, 7.012], [9.121, 9.865, 0.641], [7.776, 7.133, 0.736], [0.311, 5.027, 9.743], [8.704, 9.878, 8.493], [2.331, 6.611, 9.996], [0.273, 8.973, 6.19], [9.381, 4.09, 1.025], [7.106, 0.566, 1.954], [5.646, 8.482, 5.989], [3.951, 2.582, 1.166], [0.423, 0.182, 7.877], [6.407, 3.205, 1.219], [9.274, 3.943, 7.973], [10.665, 7.151, 0.838], [0.879, 3.282, 4.091], [4.055, 4.456, 5.689], [0.245, 1.17, 5.347], [1.741, 3.772, 7.287], [1.387, 3.561, 1.441], [8.284, 7.152, 8.176], [2.908, 0.743, 9.77], [0.437, 5.463, 2.81], [10.223, 7.346, 4.446], [8.432, 5.255, 2.874], [8.567, 1.53, 7.004], [0.535, 2.451, 9.918], [0.136, 7.471, 8.203], [5.673, 6.938, 8.094], [6.207, 9.694, 9.28], [10.058, 1.866, 2.511], [3.2, 2.023, 3.938], [5.855, 5.596, 2.976], [5.545, 8.493, 3.164], [6.309, 2.787, 3.895], [1.635, 0.783, 1.322], [5.717, 1.541, 9.495], [8.248, 8.935, 6.043], [3.159, 5.433, 1.803], [4.647, 10.632, 1.425], [0.95, 9.246, 9.925], [8.249, 0.38, 4.579], [4.659, 7.945, 0.664], [9.0, 3.533, 4.494], [3.205, 6.617, 4.282], [5.382, 5.441, 10.674], [0.065, 5.512, 6.443], [2.432, 10.286, 4.323], [7.761, 6.122, 5.732], [3.452, 5.617, 8.019], [2.453, 8.126, 2.259], [7.745, 4.495, 9.903], [8.751, 1.837, 9.858], [2.278, 7.472, 6.795], [3.199, 3.392, 9.547], [3.988, 1.848, 7.027]], "Ta": [[2.249, 2.313, 0.229], [9.577, 3.631, 9.801], [3.678, 3.704, 7.398], [10.066, 3.848, 2.873]], "Y": [[2.775, 4.314, 3.664], [2.815, 9.547, 0.634], [7.265, 5.105, 7.811], [1.51, 8.278, 4.305], [10.486, 3.243, 6.209], [9.52, 8.004, 9.936], [6.444, 9.251, 1.129], [4.207, 6.774, 6.22], [10.525, 0.38, 9.979], [9.379, 7.242, 2.524]], "Zr": [[4.381, 0.097, 8.569], [9.037, 0.054, 2.504], [4.222, 7.045, 2.527], [7.014, 1.74, 5.537], [5.184, 3.392, 10.28], [6.76, 9.358, 4.514], [1.192, 1.105, 3.507], [1.332, 5.694, 0.85], [4.291, 6.898, 9.647], [5.446, 1.603, 2.33], [9.648, 7.191, 6.332], [7.469, 0.802, 8.689], [1.36, 5.806, 8.05], [7.197, 5.186, 1.105], [9.75, 10.571, 6.338], [1.582, 9.132, 7.942], [6.917, 8.558, 7.656], [3.766, 0.601, 5.344], [7.118, 4.698, 4.403]]}}, "run_times": ["melt and quench on the learned potential PET-MAD-S 1.6 (with VASP's single points, to correct its pressure), 6 runs (96 to 102 atoms): 5,794 to 10,084 s each on 4 vCPUs (AMD EPYC).", "r²SCAN+rVV10 relaxation in VASP, 6 runs (96 to 102 atoms): 274 to 521 s each on 16 vCPUs (AMD EPYC, Intel Xeon).", "r²SCAN response to a field in VASP, 4 runs (96 to 102 atoms): 1,223 to 2,461 s each on 16 vCPUs (AMD EPYC, Intel Xeon).", "r²SCAN+rVV10 force constants in VASP, 4 runs (96 to 102 atoms): 375 to 675 s each on 16 vCPUs (AMD EPYC, Intel Xeon).", "r²SCAN+rVV10 elastic constants in VASP, 6 runs (96 to 102 atoms): 457 to 949 s each on 16 vCPUs (AMD EPYC, Intel Xeon).", "HSE06 levels in VASP, 4 runs (96 to 102 atoms): 182 to 414 s each on 16 vCPUs (AMD EPYC, Intel Xeon).", "r²SCAN optical spectrum in VASP, 4 runs (96 to 102 atoms): 471 to 1,036 s each on 16 vCPUs (AMD EPYC, Intel Xeon)."]}